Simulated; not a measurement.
{"formula": "BaAgMgF6", "space_group": "C2/m", "property": "orbital make-up of the electronic states", "method": {"name": "r²SCAN, with Löwdin's projections of the states", "program": "our DFT code", "known_error": "In our tests on 61 crystals, our DFT code and VASP agreed within 0.05 eV on a centre and 1 point on a share nine times in ten, but another choice of orbitals often changes a share by 10 to 60% of itself, and typically moves a centre by 0.1 eV, or by 0.3 for an early metal's d and 0.7 for a metal's p."}, "notes": ["Our DFT code projects the states on free atoms' orbitals, made orthogonal by Löwdin's method, and our own script averages over energy, so counts and shares are approximate.", "A shell's centre is the mean energy of the middle 80% of its filled states, over all its element's atoms, and its marks are the means around their 10% and 90% points. Its count includes its share of the bonds, so a formally empty shell has one too.", "What a shell has below the lowest energy that is counted, as in the 2s bands of N, O and F, is left out, so its count can be short.", "Energies are from the valence-band top, and states are counted down to −12 eV, or −17 for Ba 5p. A shell may have gaps between its marks, so its centre is a mean and needn't be a level. Weight in a distant band can pull a mark far out, and the centre too.", "The shares of the highest filled and the lowest empty state are means over any states that are degenerate with them. Those within 0.3 eV can differ, since a flatter band nearby can outweigh that state.", "The rest of the states lies in shells that aren't named, such as most elements' outer s, or in no orbital, as between the atoms. Most metals' empty p shells aren't projected on, so their neighbours' counts and shares take in part of that weight.", "The empty d shell of Ba is projected on for the shares, and not for the counts.", "The d shell of Ba is wide enough to take in part of the neighbours' states, so its weight in the filled states can be too high.", "These states are calculated without spin–orbit coupling, which would split Ba 5p.", "The remaining notes are on the crystal's structure and ground state.", "r²SCAN can choose the wrong magnetic order, or give one to a crystal that really has none."], "caution": "The crystal's structure or ground state is in some doubt; see the notes after the results.", "structure": {"cell": {"a": 11.56, "b": 7.124, "c": 7.409, "beta": 118.92}, "sites": [["Ag", "4e", 0.25, 0.25, 0], ["Ba", "4i", 0.3465, 0, 0.6105], ["Mg", "2a", 0, 0, 0], ["Mg", "2c", 0, 0, 0.5], ["F", "4i", 0.0653, 0, 0.8026], ["F", "4i", 0.3656, 0, 0.1314], ["F", "8j", 0.1333, 0.202, 0.1413], ["F", "8j", 0.1339, 0.1906, 0.5452]], "relaxed_in": "r²SCAN", "starting_structure": "a calculated one from the Alexandria database"}, "values": {"filled_shells": {"Ag 4d": {"electrons_per_atom": 9.3, "centre_eV": -2.19, "lower_mark_eV": -4.5, "upper_mark_eV": -0.4}, "Ba 5p": {"electrons_per_atom": 5.9, "centre_eV": -9.52, "lower_mark_eV": -9.7, "upper_mark_eV": -8.4}, "F 2p": {"electrons_per_atom": 5.8, "centre_eV": -2.34, "lower_mark_eV": -4.1, "upper_mark_eV": -1.0}}, "shares_within_0.3_eV_of_the_valence_band_top_percent": {"F 2p": 50, "Ag 4d": 48, "the rest": 2}, "shares_within_0.3_eV_of_the_conduction_band_bottom_percent": {"Ag 4d": 59, "F 2p": 38, "Ba 5d": 1, "the rest": 2}, "shares_of_the_highest_filled_state_percent": {"F 2p": 51, "Ag 4d": 46, "the rest": 2}, "shares_of_the_lowest_empty_state_percent": {"Ag 4d": 60, "F 2p": 37, "Ba 5d": 1, "the rest": 3}}, "ground_state": {"method": "r²SCAN", "program": "our DFT code", "energy_above_hull_meV_per_atom": 45, "magnetic_order": "antiferromagnetic"}, "notes_on_the_results": {"notes": ["The highest energy at which Ba 5p holds most of the states is −9.35 eV, and the next band begins 3.95 eV above that.", "The remaining notes are on the crystal's structure and ground state.", "The crystal's relaxation began in space group Imma with 18 atoms in the primitive cell, and didn't keep that symmetry.", "Without a U, the gap in r²SCAN of a compound with moments on an open d shell can be several times too narrow."]}, "run_times": {"this_property": ["Our DFT code, r²SCAN single point with density of states, 2 runs (36 atoms, 48 k-points, 405-point k-mesh for the density of states, spin-polarised): 6.0 to 6.5 min each on 16 vCPUs (AMD EPYC).", "Of these, the runs added for the analysis of the shells (methods run: r²SCAN) used 96 vCPU-minutes.", "Of these, the runs added for the analysis of the band edges (methods run: r²SCAN) used 1.7 vCPU-hours.", "A calculation may also rest on runs that weren't added for it."]}}